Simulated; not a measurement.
{"series": "β-Hydride elimination from NiPr2 in M(NMe2)3(NiPr2), in the gas", "what_changes": "the central atom, M", "about": "These values are gathered from the members' own records, and the series may have further members that aren't given here. A pair of members is compared in the methods that have both. The methods disagree on it if two put it in opposite orders, each by more than any stated margin, and it's otherwise too close to tell if one is within that margin. Signs are counted likewise. A percentage is null where the mean size is within the margin. Agreement between methods doesn't show that they're right.", "quantities": [{"quantity": "the reaction's enthalpy at 298 K, in kJ/mol", "methods_and_checks": ["Single points, in Gaussian bases, on PBE0-D3(BJ) structures, with shared vibrational and spin–orbit terms. CCSD(T) is in a triple-zeta basis, with MP2's correction to quadruple zeta. A member may never have been made. The check that follows covers only the members that are marked as within it. On 16 measured enthalpies of reductive elimination (of H2, CH4, SiH4 or a halogen, mostly from groups 13 and 14), ωB97M-V is off by a mean of 11 kJ/mol (3.7%), and passes the marks that were set beforehand."], "members": [{"member": "Ti(NMe2)3(NiPr2)", "ωB97M-V": 160.7, "PBE0-D3(BJ)": 170.7, "r²SCAN-D4": 164.3, "ωB97M(2)": 168.7}, {"member": "Zr(NMe2)3(NiPr2)", "ωB97M-V": 168.0, "PBE0-D3(BJ)": 174.9, "r²SCAN-D4": 166.0, "ωB97M(2)": 171.2}, {"member": "Hf(NMe2)3(NiPr2)", "ωB97M-V": 168.6, "PBE0-D3(BJ)": 173.2, "r²SCAN-D4": 164.3, "ωB97M(2)": 173.5}, {"member": "Si(NMe2)3(NiPr2)", "ωB97M-V": 126.7, "PBE0-D3(BJ)": 124.0, "r²SCAN-D4": 114.2, "ωB97M(2)": 120.6, "CCSD(T)": 121.2}], "agreement": {"margin": 4.0, "all methods": {"on_each_member's_sign": {"agree": 4, "disagree": 0}, "on_each_pair's_order": {"agree": 3, "disagree": 0, "too_close_to_tell": 3}}, "PBE0-D3(BJ) against ωB97M-V": {"on_each_member's_sign": {"agree": 4, "disagree": 0}, "on_each_pair's_order": {"agree": 4, "disagree": 0, "too_close_to_tell": 2}, "mean_difference": 4.7, "mean_absolute_difference_as_percent_of_the_mean_size": 3.9, "mean_absolute_difference_in_changes_between_members_as_percent_of_their_mean_size": 30.4}, "r²SCAN-D4 against ωB97M-V": {"on_each_member's_sign": {"agree": 4, "disagree": 0}, "on_each_pair's_order": {"agree": 3, "disagree": 0, "too_close_to_tell": 3}, "mean_difference": -3.8, "mean_absolute_difference_as_percent_of_the_mean_size": 3.6, "mean_absolute_difference_in_changes_between_members_as_percent_of_their_mean_size": 38.0}, "ωB97M(2) against ωB97M-V": {"on_each_member's_sign": {"agree": 4, "disagree": 0}, "on_each_pair's_order": {"agree": 4, "disagree": 0, "too_close_to_tell": 2}, "mean_difference": 2.5, "mean_absolute_difference_as_percent_of_the_mean_size": 3.6, "mean_absolute_difference_in_changes_between_members_as_percent_of_their_mean_size": 33.1}}}, {"quantity": "the saddle point's enthalpy over the separate reactants at 298 K, in kJ/mol", "methods_and_checks": ["Single points, in Gaussian bases, on PBE0-D3(BJ) structures, with shared vibrational and spin–orbit terms. CCSD(T) is in a triple-zeta basis, with MP2's correction to quadruple zeta. A member may never have been made. The check that follows covers only the members that are marked as within it. A check on 9 measured activation energies (of β-hydride elimination from alkyls of B, Al and Ga, and of the decay of SiH4, Si2H6 and GeH4) missed its marks, as only 5 gave a saddle in PBE0. With ωB97M-V added for such saddles, 9 of the same cases give one, and ωB97M-V is off by a mean of 10 kJ/mol (6.3%), and most on Si2H6, whose saddle lies under its products. Its changes between like molecules are 83% off, and too few are clear for a verdict."], "members": [{"member": "Ti(NMe2)3(NiPr2)", "ωB97M-V": 173.5, "PBE0-D3(BJ)": 179.7, "r²SCAN-D4": 172.3, "ωB97M(2)": 175.8}, {"member": "Zr(NMe2)3(NiPr2)", "note": "In enthalpy the saddle lies below the separate products, so parting those takes more than this barrier.", "ωB97M-V": 148.2, "PBE0-D3(BJ)": 154.2, "r²SCAN-D4": 146.2, "ωB97M(2)": 152.7}, {"member": "Hf(NMe2)3(NiPr2)", "note": "In enthalpy the saddle lies below the separate products, so parting those takes more than this barrier.", "ωB97M-V": 151.0, "PBE0-D3(BJ)": 157.5, "r²SCAN-D4": 145.9, "ωB97M(2)": 153.1}, {"member": "Si(NMe2)3(NiPr2)", "ωB97M-V": 309.9, "PBE0-D3(BJ)": 300.7, "r²SCAN-D4": 288.0, "ωB97M(2)": 309.2, "CCSD(T)": 311.4}], "agreement": {"margin": 4.0, "all methods": {"on_each_member's_sign": {"agree": 4, "disagree": 0}, "on_each_pair's_order": {"agree": 5, "disagree": 0, "too_close_to_tell": 1}}, "PBE0-D3(BJ) against ωB97M-V": {"on_each_member's_sign": {"agree": 4, "disagree": 0}, "on_each_pair's_order": {"agree": 5, "disagree": 0, "too_close_to_tell": 1}, "mean_difference": 2.38, "mean_absolute_difference_as_percent_of_the_mean_size": 3.6, "mean_absolute_difference_in_changes_between_members_as_percent_of_their_mean_size": 9.3}, "r²SCAN-D4 against ωB97M-V": {"on_each_member's_sign": {"agree": 4, "disagree": 0}, "on_each_pair's_order": {"agree": 5, "disagree": 0, "too_close_to_tell": 1}, "mean_difference": -7.55, "mean_absolute_difference_as_percent_of_the_mean_size": 3.9, "mean_absolute_difference_in_changes_between_members_as_percent_of_their_mean_size": 12.8}, "ωB97M(2) against ωB97M-V": {"on_each_member's_sign": {"agree": 4, "disagree": 0}, "on_each_pair's_order": {"agree": 5, "disagree": 0, "too_close_to_tell": 1}, "mean_difference": 2.05, "mean_absolute_difference_as_percent_of_the_mean_size": 1.2, "mean_absolute_difference_in_changes_between_members_as_percent_of_their_mean_size": 3.1}}}]}